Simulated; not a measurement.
{"formula": "Sr2Pd3CuGe4", "space_group": "P-4m2", "property": "plasma frequency and Fermi velocity", "method": {"name": "r²SCAN", "program": "The DFT code and BoltzTraP2 26.3.1", "known_error": "In our tests on 28 metals, its plasma frequencies missed the measured ones by 13% in the median and were mostly too high, most of all in the magnets Fe and FeSn, at 1.7 and 2.6 times the measured."}, "notes": ["BoltzTraP2 interpolated the bands from 270 irreducible k-points. The sums over the Fermi surface are at 300 K, without spin–orbit coupling. The plasma frequency is Drude's, unscreened. All electrons are taken to have one mean free path λ, which isn't calculated. Correlations that make electrons heavier are left out."], "values": {"plasma_frequency_eV": 4.74, "rms_fermi_velocity_1e5_m_per_s": 5.83, "resistivity_times_mean_free_path_1e-16_ohm_m2": 13.5, "lowest_plasma_frequency_eV": 4.5, "highest_plasma_frequency_eV": 4.86, "resistivity_times_mean_free_path_along_best_axis_1e-16_ohm_m2": 12.0, "resistivity_times_mean_free_path_along_worst_axis_1e-16_ohm_m2": 18.0}, "structure": {"cell": {"a": 4.367, "c": 10.256}, "sites": [["Sr", "2g", 0, 0.5, 0.2531], ["Pd", "1a", 0, 0, 0], ["Pd", "1b", 0.5, 0.5, 0], ["Pd", "1c", 0.5, 0.5, 0.5], ["Cu", "1d", 0, 0, 0.5], ["Ge", "2g", 0, 0.5, 0.6201], ["Ge", "2g", 0, 0.5, 0.8771]], "relaxed_in": "r²SCAN", "starting_structure": "a calculated one, made by putting other elements into a structure from the Materials Project or the Crystallography Open Database and relaxing it with the learned potential PET-OMat"}, "ground_state": {"method": "r²SCAN", "program": "dft", "energy_above_hull_meV_per_atom": 8, "magnetic_order": "none"}, "notes_on_the_results": {"notes": ["The plasma frequency is 4.86 eV in the ab plane and 4.50 along c, with a root mean square of 4.74. On their own k-mesh, these sums have 0.50 states per eV and atom at the Fermi level.", "The resistivity times λ is 12.0 × 10⁻¹⁶ Ω m² in the ab plane and 18.0 along c, with a harmonic mean of 13.5."]}, "run_times": {"this_property": ["r²SCAN single point with band energies (10 atoms, 256 k-points, bands at 50 k-points): 39 s on 4 vCPUs (AMD EPYC).", "r²SCAN single point with band energies, 4 runs (10 atoms, 256 k-points): from 18 s (bands at 115 k-points) to 39 s (bands at 320 k-points) on 16 vCPUs (AMD EPYC), summing to 2.1 min.", "BoltzTraP2, band interpolation and Boltzmann transport, 3 runs (10 atoms, 7 bands): from 8 s (115 irreducible k-points) to 10 s (50 irreducible k-points) on 4 vCPUs (Intel Xeon), summing to 27 s.", "Together these used 37 vCPU-minutes."]}}